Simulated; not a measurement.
{"formula": "Na2SnGeP2", "space_group": "P3m1", "property": "band gap", "method": {"name": "HSE06, without phonons or spin–orbit coupling, but for the values that name the coupling", "program": "dft", "known_error": "In our tests on 150 semiconductors to which it gave 1 to 4 eV, HSE06 missed the measured gap by 0.3 eV on average, and was up to about 1 eV too narrow in ionic ones."}, "notes": ["HSE06's band edges were sought on its k-mesh, at points where the ground state's bands lie at or near their edges, and where its own levels pointed to a narrower gap. So a place that symmetry doesn't fix is usually taken from those bands, and is only rough.", "The change that spin–orbit coupling makes to the gap is from HSE06 made self-consistent with it.", "Coordinates of k are in the reciprocal axes of the conventional cell."], "values": {"band_gap_eV": 1.03, "gap_type": "indirect", "valence_top_at": "near k = (0.06, 0.06, 0)", "conduction_bottom_at": "near k = (0.39, 0, 0.02)", "least_direct_gap_eV": 1.57, "least_direct_gap_at": "Γ", "band_gap_with_spin_orbit_eV": 1.02, "least_direct_gap_with_spin_orbit_eV": 1.56}, "structure": {"cell": {"a": 3.763, "c": 11.351}, "sites": [["Na", "1a", 0, 0, 0], ["Na", "1b", "1/3", "2/3", 0.4814], ["Sn", "1c", "2/3", "1/3", 0.7081], ["Ge", "1c", "2/3", "1/3", 0.2032], ["P", "1a", 0, 0, 0.3042], ["P", "1b", "1/3", "2/3", 0.8265]], "relaxed_in": "r²SCAN+rVV10", "starting_structure": "a calculated one from the Open Quantum Materials Database"}, "ground_state": {"method": "r²SCAN+rVV10", "program": "dft", "energy_above_hull_meV_per_atom": 20, "band_gap_eV": 0.77, "band_gap_with_spin_orbit_eV": 0.75, "magnetic_order": "none"}, "run_times": {"this_property": ["HSE06 single point with band energies, 2 runs (6 atoms): 13 s (36 k-points, bands at 2 k-points) and 23 s (144 k-points, bands at 6 k-points) on 16 vCPUs (Intel Xeon).", "HSE06+SOC single point with band energies (6 atoms, 36 k-points, bands at 2 k-points): 80 s on 16 vCPUs (Intel Xeon).", "Together these used 31 vCPU-minutes."]}}